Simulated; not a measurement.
{"formula": "PbO", "space_group": "P4/nmm", "property": "the electronic and static permittivities, Born charges and optical vibrations at Γ", "method": {"name": "the dielectric response, starting from the crystal as relaxed in r²SCAN+D4", "program": "our DFT code", "run_in": "r²SCAN+D4", "as_run": ["Our DFT code calculated the response to a field by perturbation theory in r²SCAN, and the vibrations at Γ from displacements in r²SCAN+D4, for the relaxed crystal."], "by_quantity": ["birefringence: r²SCAN, of the electrons alone, at long wavelengths; in size", "electronic permittivity: r²SCAN", "refractive index: r²SCAN, of the electrons alone, at long wavelengths"], "in_general": "Perturbation theory gives the electronic permittivity and, except in most magnets, the Born charges. Where it can't take the ground state's functional, another stands in. Harmonic vibrations give the ions' part. Against measurements, r²SCAN's electronic permittivity was typically 5% off (HSE06's 2%), at worst 31% high or 66% low, and the top frequency 3%. Across 120 crystals, r²SCAN's static permittivity was typically 4% off below 20, and 21% above. Our DFT code gives the electrons' response and force constants. A repeat uses VASP. Our own scripts take slopes where runs give only forces or Berry phases, impose symmetry and sum rules, find the modes, and apply Gonze and Lee's formulas."}, "notes": ["Our DFT code calculated the response to a field by perturbation theory in r²SCAN, and the vibrations at Γ from displacements in r²SCAN+D4, for the relaxed crystal."], "structure": {"origin_choice": 2, "cell": {"a": 3.984, "c": 5.121}, "sites": [["Pb", "2c", 0.25, 0.25, 0.2314], ["O", "2a", 0.75, 0.25, 0]], "relaxed_in": "r²SCAN+D4", "starting_structure": "a measured one from the Crystallography Open Database"}, "values": {"electronic_permittivity": "5.86 (in r²SCAN)", "static_permittivity": 15.5, "refractive_index": "2.42 (in r²SCAN)", "birefringence": "0.099 (in r²SCAN)", "lowest_optical_vibration_at_Γ_in_cm⁻¹": 84, "highest_vibration_at_Γ_without_the_longitudinal_shift_in_cm⁻¹": 417, "highest_vibration_at_Γ_with_the_longitudinal_shift_in_cm⁻¹": 490}, "notes_on_the_results": {"notes": ["Electronic permittivity ε∞, with the ions held: 6.01 in the plane of a and b and 5.54 along c, with a mean of 5.86. Well below the gap and above the vibrations, the mean gives a refractive index of 2.420, and the birefringence is 0.099, with the lower index for a field along c.", "Born charges in e, as means over directions: Pb +2.87 (principal values +2.26, +3.17 and +3.17), O −2.87 (principal values −3.17, −3.17 and −2.26).", "Static permittivity, with the ions free and the cell held: 19.1 in the plane of a and b and 8.08 along c, with a mean of 15.5. Of the 9.60 that the ions add to the mean, 8.76 comes from the vibration at 250 cm⁻¹ (kinetic energy 93% O) and 0.85 from that at 405 cm⁻¹ (93% O). The polar vibrations' mean frequency, weighted by what each adds and taken over inverse squares, is 257 cm⁻¹.", "Optical vibrations at Γ, without the longitudinal shift, in cm⁻¹: 84 (×2), 151, 250* (×2), 348, 405*, 417 (×2). Those marked * are infrared-active. The lowest one's kinetic energy is 100% Pb, and the highest one's 100% O. With the field that a long polar wave brings, the highest frequency in any direction is 490 cm⁻¹, and that vibration's kinetic energy is 93% O."]}, "run_times": {"this_calculation": ["Our DFT code, r²SCAN+D4 finite-difference Γ-point phonons with their ground state (4 atoms, 192 k-points): 13 s on 4 vCPUs (AMD EPYC).", "Our DFT code, r²SCAN DFPT permittivity and Born charges with their ground state (4 atoms, 192 k-points, 384-point k-mesh for the field's response in a reduced basis, 1,152-point k-mesh for the sum of the electric susceptibility): 36 s on 4 vCPUs (AMD EPYC).", "Together these used 3.3 vCPU-minutes."]}}